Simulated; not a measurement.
{"formula": "CPO2NF2", "space_group": "I-4", "property": "effective masses", "method": {"name": "r²SCAN+rVV10 without spin–orbit coupling or phonons, as the bare bands' conductivity masses, averaged over each edge's carriers at 300 K", "program": "The DFT code and BoltzTraP2 26.3.1"}, "notes": ["A carrier's mass is the harmonic mean over directions.", "The distance to the next band is the least at one k-point, among the states within 0.1 eV of the edge.", "Values are capped at 50 mₑ. A heavier mass is only rough, and the interpolation's noise can make it far too light.", "Coordinates of k are in the reciprocal axes of the conventional cell.", "The remaining notes are on the crystal's structure and ground state.", "In a crystal of molecules, the gap in r²SCAN+rVV10 was typically 35 to 45% narrower than by G₀W₀ in our tests."], "values": {"electron_mass_mₑ": 8.9, "electron_masses_by_direction_mₑ": {"in the ab plane": 12, "along c": 5.9}, "electron_density_of_states_mass_mₑ": 9.3, "effective_density_of_conduction_states_at_300_K_per_cm3": 7.2e+20, "conduction_bottom_at": "zone-boundary point k = (0.5, 0.5, 0)", "distance_to_the_next_conduction_band_eV": 0.0, "hole_mass_mₑ": 19, "hole_masses_by_direction_mₑ": {"in the ab plane": 14, "along c": "over 50"}, "hole_density_of_states_mass_mₑ": 17, "effective_density_of_valence_states_at_300_K_per_cm3": 1.8e+21, "valence_top_at": "zone-boundary point k = (1, 0, 0)", "distance_to_the_next_valence_band_eV": 0.05}, "structure": {"cell": {"a": 12.607, "c": 4.859}, "sites": [["C", "8g", 0.1026, 0.1394, 0.2441], ["P", "8g", 0.1643, 0.3359, 0.2692], ["O", "8g", 0.0483, 0.8896, 0.7557], ["O", "8g", 0.1752, 0.777, 0.2876], ["N", "8g", 0.086, 0.2346, 0.2384], ["F", "8g", 0.0817, 0.6074, 0.4111], ["F", "8g", 0.1181, 0.6396, 0.9455]], "relaxed_in": "r²SCAN+rVV10", "starting_structure": "a measured one from the Crystallography Open Database"}, "ground_state": {"method": "r²SCAN+rVV10", "program": "dft", "energy_above_hull_meV_per_atom": 102, "magnetic_order": "none"}, "notes_on_the_results": {"notes": ["Holes, whose edge lies at the zone-boundary point k = (1, 0, 0): 13.7 mₑ in the ab plane and 95 along c, with a harmonic mean of 19.2. Their density-of-states mass, with all bands and valleys, is 17.4 mₑ. At the edge's own wavevector, the next band lies 0.25 eV lower. Among the states within 0.1 eV of the edge, that vertical distance falls to about 0.05 eV.", "The remaining notes are on the crystal's structure and ground state.", "Its volume ends 8% smaller than in the measured structure from which it began. The calculation leaves out thermal and zero-point expansion."], "on_the_method": {"known_error": "We have no test on crystals of molecules or on bands as narrow as its electrons' and holes', whose masses depend strongly on the functional, and whose real carriers often hop as small polarons."}}, "run_times": {"this_property": ["r²SCAN+rVV10 single point with band energies, 5 runs (28 atoms, 24 k-points): from 6 s (bands at 15 k-points) to 47 s (bands at 161 k-points) on 16 vCPUs, summing to 2.3 min.", "BoltzTraP2, band interpolation and Boltzmann transport (28 atoms, 13 bands, 172 irreducible k-points): 4 s on 4 vCPUs (AMD EPYC).", "Together these used 37 vCPU-minutes."]}}